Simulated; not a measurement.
{"formula": "Pb3ZrTi2O9", "space_group": "Cm", "property": "electric field gradients and quadrupole couplings", "method": {"name": "r²SCAN", "program": "dft", "known_error": "In our tests on 74 crystals, 83 quadrupole couplings of various elements lay typically 10% from the measured ones, and within 25% four times in five, though small ones can be far off."}, "notes": ["The gradients are for atoms at rest. Vzz is the tensor's principal value of largest size. A coupling is the size of eQVzz/h, for the isotope's tabulated quadrupole moment Q (Stone, IAEA, INDC(NDS)-0833, 2021). A site's number counts its element's sites in the structure's order.", "Spin–orbit coupling is left out, which can move the gradients at and beside Pb. In our tests it moved some heavy elements' by next to nothing, and Bi's in Bi₂Se₃ by over half.", "We haven't compared a gradient at Pb1, Pb2 and Pb3 with measurement, so the known error doesn't cover it.", "The remaining notes are on the crystal's structure and ground state.", "The gap in r²SCAN is typically 20 to 30% too narrow, by our tests."], "caution": "Some of these results are doubtful; see the notes after them.", "values": {"sites": {"Pb1": {"Vzz_1e21_V_per_m2": -11.9, "asymmetry": 0.11}, "Pb2": {"Vzz_1e21_V_per_m2": -15.3, "asymmetry": 0.38}, "Pb3": {"Vzz_1e21_V_per_m2": -7.58, "asymmetry": 0.66}, "Zr": {"Vzz_1e21_V_per_m2": 5.22, "asymmetry": 0.18, "isotope": "91Zr", "quadrupole_coupling_size_MHz": 22.2, "highest_NQR_line_MHz": 6.62}, "Ti1": {"Vzz_1e21_V_per_m2": -1.43, "asymmetry": 0.81, "Vzz_axis": "at 28° to its shortest bond (to O)", "isotope": "49Ti", "quadrupole_coupling_size_MHz": 8.55, "highest_NQR_line_MHz": 1.7}, "Ti2": {"Vzz_1e21_V_per_m2": 2.94, "asymmetry": 0.0, "Vzz_axis": "towards a neighbouring O", "isotope": "49Ti", "quadrupole_coupling_size_MHz": 17.5, "highest_NQR_line_MHz": 3.76}, "O1": {"Vzz_1e21_V_per_m2": -1.56, "asymmetry": 0.24, "isotope": "17O", "quadrupole_coupling_size_MHz": 0.968, "highest_NQR_line_MHz": 0.287}, "O2": {"Vzz_1e21_V_per_m2": -1.45, "asymmetry": 0.84, "isotope": "17O", "quadrupole_coupling_size_MHz": 0.901, "highest_NQR_line_MHz": 0.245}, "O3": {"Vzz_1e21_V_per_m2": -0.55, "asymmetry": 0.56, "isotope": "17O", "quadrupole_coupling_size_MHz": 0.341, "highest_NQR_line_MHz": 0.097}, "O4": {"Vzz_1e21_V_per_m2": -1.07, "asymmetry": 1.0, "isotope": "17O", "quadrupole_coupling_size_MHz": 0.664, "highest_NQR_line_MHz": 0.176}, "O5": {"Vzz_1e21_V_per_m2": 1.43, "asymmetry": 0.98, "isotope": "17O", "quadrupole_coupling_size_MHz": 0.887, "highest_NQR_line_MHz": 0.235}, "O6": {"Vzz_1e21_V_per_m2": -1.5, "asymmetry": 0.25, "isotope": "17O", "quadrupole_coupling_size_MHz": 0.929, "highest_NQR_line_MHz": 0.275}}}, "structure": {"cell": {"a": 10.277, "b": 5.603, "c": 7.035, "beta": 85.87}, "sites": [["Pb", "2a", 0, 0, 0], ["Pb", "2a", 0.3346, 0, 0.3257], ["Pb", "2a", 0.6577, 0, 0.6918], ["Zr", "2a", 0.976, 0, 0.4957], ["Ti", "2a", 0.3055, 0, 0.8242], ["Ti", "2a", 0.6511, 0, 0.1651], ["O", "2a", 0.1192, 0, 0.6615], ["O", "2a", 0.4409, 0, -0.0332], ["O", "2a", 0.7878, 0, 0.3039], ["O", "4b", 0.0345, 0.2623, 0.297], ["O", "4b", 0.1962, 0.2527, -0.0254], ["O", "4b", 0.358, 0.2449, 0.6414]], "relaxed_in": "r²SCAN", "starting_structure": "a calculated one from the Materials Project"}, "ground_state": {"method": "r²SCAN", "program": "dft", "energy_above_hull_meV_per_atom": 20, "magnetic_order": "none"}, "notes_on_the_results": {"notes": ["Where the asymmetry is near 1, Vzz's sign and axis say little."]}, "run_times": {"this_property": ["r²SCAN single point with electric field gradients (15 atoms, 240 k-points): 12 s on 16 vCPUs (AMD EPYC)."]}}